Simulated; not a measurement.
{"formula": "CaTm2S4", "space_group": "Pnma", "property": "relaxed structure and formation energy", "method": {"name": "r²SCAN", "program": "our DFT code", "known_error": "On compounds of trivalent lanthanides with 4f in the core in our tests, it missed measured volumes by 1.5% and five formation enthalpies by 0.1 eV per atom on average. Its competing phases and elements may have used any of our builds. Put on one zero, their energies agreed within 0.13 meV per atom in nine of ten, but about one magnetic run in fifty ended in another state."}, "notes": ["A learned potential took the relaxation's first steps, and DFT finished it. No distortion of lower symmetry was looked for, except any that an order of spins or orbitals brings, so the crystal may be unstable against one.", "The hull is built from a list of measured and predicted phases of these elements, in the same method. Most of those were relaxed by a learned potential and then loosely by DFT, which in a few left the potential's cell as it was.", "A label such as Tm1 counts that element's sites, in the structure's order.", "Tm is calculated as trivalent, with its 4f electrons held in the core, so their moment and levels are left out. Its PAW file is pslibrary's, regenerated with an added f projector that was set by agreement with VASP.", "Holding 4f in the core leaves false steps in formation energy from one lanthanide to the next. The energy above the hull mostly cancels these steps. A frozen 4f shell overstates the lanthanides' contraction. In our r²SCAN tests against measured cells, insulators' volumes were typically 2% too large with Pr or Nd and 1 to 2% too small with Dy to Tm, against 0.5% too large with Y, La or Lu. Tm's empty 4f level may really lie below the conduction band, and narrow the gap.", "The gap in r²SCAN is typically 20 to 30% too narrow, by our tests."], "values": {"formation_energy_eV_per_atom": -2.435, "energy_above_hull_meV_per_atom": 0, "band_gap_eV": 1.92, "gap_is_direct": true, "least_direct_gap_eV": 1.92, "density_g_per_cm3": 5.25, "volume_Å3_per_atom": 22.88, "magnetic_order_without_4f_moments": "none", "dimensions_of_bonding": 3, "is_polar": false, "nearest_neighbours_Å": {"Tm–S": 2.67, "Ca–S": 2.86}, "neighbours": {"Ca": "7 S at 2.86 to 3.00 Å", "Tm1 and Tm2": "6 S at 2.67 to 2.77 Å [TmS₆ octahedron, angles 84 to 102°]", "S1": "2 Tm at 2.67 Å and 3 Ca (2 at 2.86 and 1 at 2.92 Å)", "S2 and S3": "3 Tm at 2.69 to 2.72 Å and 2 Ca at 2.90 to 3.00 Å", "S4": "4 Tm (2 at 2.68, 1 at 2.75 and 1 at 2.77 Å)"}, "shortest_distances_of_other_pairs_Å": {"Ca–Ca": 3.85, "Tm–Tm": 3.85, "Ca–Tm": 3.88}, "lowest_mixture_of_other_formulas": [{"formula": "Tm2S3", "space_group": "Ia-3", "share_of_atoms": 0.714, "formation_energy_eV_per_atom": -2.407, "structure_is_from": "the Materials Project"}, {"formula": "CaS", "space_group": "Fm-3m", "share_of_atoms": 0.286, "formation_energy_eV_per_atom": -2.461, "structure_is_from": "the Materials Project"}], "energy_above_that_mixture_meV_per_atom": -12}, "measured": ["Measured: density 5.25 g/cm³ (orthorhombic)."], "structure": {"cell": {"a": 12.822, "b": 3.846, "c": 12.989}, "sites": [["Ca", "4c", 0.1308, 0.25, 0.0833], ["Tm", "4c", 0.3528, 0.25, 0.2977], ["Tm", "4c", 0.393, 0.25, 0.9172], ["S", "4c", 0.0308, 0.25, 0.8815], ["S", "4c", 0.242, 0.25, 0.4737], ["S", "4c", 0.2827, 0.25, 0.7384], ["S", "4c", 0.4662, 0.25, 0.118]], "relaxed_in": "r²SCAN", "before_relaxation": {"source": "a calculated one from the Materials Project", "space_group": "Pnma", "cell": {"a": 12.821, "b": 3.848, "c": 12.998}, "sites": [["Ca", "4c", 0.1312, 0.25, 0.0834], ["Tm", "4c", 0.3529, 0.25, 0.2979], ["Tm", "4c", 0.3932, 0.25, 0.9168], ["S", "4c", 0.0309, 0.25, 0.8815], ["S", "4c", 0.2417, 0.25, 0.4733], ["S", "4c", 0.2825, 0.25, 0.7384], ["S", "4c", 0.466, 0.25, 0.1179]]}}, "notes_on_the_results": {"notes": ["Through its 7 S, Ca shares faces with 2 Ca, edges with 2 Ca and 5 Tm, and corners with 8 Tm. Through its 6 S, Tm1 shares edges with 4 Ca and 4 Tm, and corners with 4 Ca and 3 Tm (Tm–S–Tm 120 to 128°). Through its 6 S, Tm2 shares edges with 1 Ca and 6 Tm, and corners with 4 Ca and 3 Tm (Tm–S–Tm 120 to 128°).", "The formation energy is relative to fcc Ca, hcp Tm (taken without spin, though weak 5d moments would lower that metal by about 25 meV per atom in r²SCAN with 4f frozen) and orthorhombic S₈.", "Another structure of this formula, one from the Materials Project in space group Cmc2_1, lies 13 meV per atom above the crystal.", "The relaxed crystal is itself among the listed phases, one from the Materials Project, and the Materials Project or the COD lists a sample in its space group.", "No moments survive from a start with parallel spins.", "The band gap is direct, at Γ."]}, "run_times": {"relaxation_and_ground_state": ["The learned potential PET-OMat, first guess at the structure, which DFT may not use (28 atoms): 8 s on 4 vCPUs (AMD EPYC).", "Our DFT code, r²SCAN single point (28 atoms, 20 k-points, spin-polarised): 74 s on 4 vCPUs (Intel Xeon).", "Our DFT code, r²SCAN single point (28 atoms, 56 k-points): 16 s on 16 vCPUs (Intel Xeon).", "Our DFT code, r²SCAN relaxation (28 atoms, 20 k-points, 5 steps): 17 s on 16 vCPUs (Intel Xeon).", "Our DFT code, r²SCAN single point with band energies (28 atoms, 20 k-points, bands at 42 k-points): 23 s on 16 vCPUs (Intel Xeon).", "Our DFT code, r²SCAN single point with band energies (28 atoms, 20 k-points, bands at 4 k-points): 37 s on 4 vCPUs (Intel Xeon).", "Together these used 23 vCPU-minutes."]}}